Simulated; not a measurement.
{"formula": "Li2MnV(P2O7)2", "space_group": "P1", "property": "magnetic ordering temperature, exchange couplings and magnons", "method": {"name": "r²SCAN+U (U = 1.7 eV on Mn and 1 eV on V) fit to collinear orders' energies, with a classical Monte Carlo", "program": "The DFT code and UppASD 6.0.2", "known_error": "On oxides and fluorides with a U it was mostly too low, and came within a quarter of the measured ordering temperature for 7 of 9 in our first test but only 1 of 11 in a second, where it gave 0.1 to 2 times the measured one, and it was far too high for a ferromagnetic iodide."}, "notes": ["These values belong to the calculated collinear order, which may well not be the real one, and another order would have others.", "The couplings are from the energies of collinear orders, with the relaxed crystal held. 27 runs were made, in cells of up to 44 atoms. The k-meshes have 36 to 72 points.", "The Curie–Weiss temperature is much rougher than an ordering temperature, and can have the wrong sign where couplings compete.", "A coupling's neighbours are the number of such pairs that an atom of its first site has, on average.", "With a U the couplings and magnons may still be too strong. Classical spins order too low, which can hide that in the temperature.", "The remaining notes are on the crystal's structure and ground state.", "In our tests on oxides, the gap in r²SCAN with a U missed measured ones by 0.5 eV on average, and was about as often too wide as too narrow.", "r²SCAN+U can choose the wrong magnetic order, or give one to a crystal that really has none."], "caution": "The crystal's structure or ground state is in some doubt; see the notes after the results.", "values": {"curie_temperature_K": 17, "mean_field_temperature_K": 32, "curie_weiss_temperature_K": 28, "model_keeps_the_order": true, "magnon_bandwidth_meV": 11, "spin_wave_stiffness_meV_Å2": 14, "exchange_stiffness_pJ_per_m": 0.13, "mean_spins_with_what_they_induce_μB": {"Mn": 4.0, "V": 2.0}, "chief_couplings": [{"pair": "Mn–Mn", "distance_Å": 4.78, "neighbours": 2, "J_meV": 0.78}, {"pair": "Mn–V", "distance_Å": 5.12, "neighbours": 1, "J_meV": 0.19}, {"pair": "Mn–V", "distance_Å": 5.23, "neighbours": 1, "J_meV": -0.06}, {"pair": "Mn–V", "distance_Å": 5.58, "neighbours": 1, "J_meV": 0.32}, {"pair": "Mn–V", "distance_Å": 5.72, "neighbours": 1, "J_meV": 0.37}, {"pair": "Mn–V", "distance_Å": 6.26, "neighbours": 1, "J_meV": 2.53}, {"pair": "Mn–V", "distance_Å": 6.28, "neighbours": 1, "J_meV": 3.98}, {"pair": "Mn–V", "distance_Å": 6.41, "neighbours": 1, "J_meV": 0.3}, {"pair": "Mn–V", "distance_Å": 6.47, "neighbours": 1, "J_meV": -0.07}]}, "structure": {"cell": {"a": 4.776, "b": 7.018, "c": 8.176, "alpha": 88.24, "beta": 89.44, "gamma": 70.86}, "sites": [["Li", "1a", 0, 0, 0], ["Li", "1a", 0.3483, 0.6537, 0.5042], ["Mn", "1a", 0.9612, 0.0571, 0.6407], ["V", "1a", 0.3888, 0.602, 0.1414], ["P", "1a", 0.385, 0.2375, 0.4277], ["P", "1a", 0.5794, 0.8072, 0.8176], ["P", "1a", 0.7728, 0.8446, 0.323], ["P", "1a", 0.9665, 0.4156, 0.93], ["O", "1a", 0.0464, 0.2145, 0.8498], ["O", "1a", 0.105, 0.187, 0.4679], ["O", "1a", 0.2282, 0.4841, 0.9654], ["O", "1a", 0.3107, 0.4402, 0.3404], ["O", "1a", 0.3647, 0.855, 0.6734], ["O", "1a", 0.4244, 0.8237, 0.9816], ["O", "1a", 0.5604, 0.7235, 0.3187], ["O", "1a", 0.574, 0.0781, 0.2988], ["O", "1a", 0.5694, 0.2284, 0.5809], ["O", "1a", 0.7689, 0.5756, 0.7939], ["O", "1a", 0.7784, 0.42, 0.0829], ["O", "1a", 0.7918, 0.9296, 0.8151], ["O", "1a", 0.9315, 0.819, 0.4846], ["O", "1a", 0.9824, 0.8104, 0.1768]], "relaxed_in": "r²SCAN+U (U = 1.7 eV on Mn and 1 eV on V)", "starting_structure": "a calculated one from the Materials Project"}, "ground_state": {"method": "r²SCAN+U", "program": "dft", "energy_above_hull_meV_per_atom": 2, "magnetic_order": "ferromagnetic", "kind_of_order_is_decided_in_this_method": false}, "notes_on_the_results": {"notes": ["They are fitted to E = −Σ J e·e over pairs of unit vectors, so a positive J favours parallel spins. There are 16 couplings, out to 8.2 Å, which take in those of longer bonds. Of the couplings, 7 are too small to tell from none, and taken as none. The fit has no separate term for 2 bonds within that reach, the shortest at 7.68 Å, so their couplings are either missing or taken in by others. The fit misses the energies by 0.05 meV per spin, where those energies span 7.7 meV per spin.", "All of one atom's couplings add up to: Mn +9.12, V +7.56 meV.", "In the model this order is stable against every small turn, so no spiral, canting or other order lies lower.", "The magnons are from linear spin-wave theory without anisotropy. Their stiffness is the geometric mean of three principal values that run from 4.4 to 86 meV Å².", "With the same couplings, quantum spins that all had one S would have mean-field and Curie–Weiss temperatures (S + 1)/S times as large as these classical ones. But the model's moments differ in size, and if the real spins do too, no such factor holds.", "The remaining notes are on the crystal's structure and ground state.", "The magnetic order is undecided, since the lowest states are too close to rank with confidence."]}, "run_times": {"this_property": ["r²SCAN+U single point, 27 runs (spin-polarised): from 28 s (22 atoms, 72 k-points) to 93 s (44 atoms, 36 k-points) on 16 vCPUs, summing to 26 min.", "UppASD, classical Heisenberg Monte Carlo temperature scan with the model's ground state and spin waves (2 spins and 9 couplings per cell, supercells of some thousands of spins): 18 s on 16 vCPUs (AMD EPYC).", "Together these used 6.9 vCPU-hours."]}}